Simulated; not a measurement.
{"formula": "ScFeRh4Al2", "space_group": "P4/mmm", "property": "magnetocrystalline anisotropy and orbital moments", "method": {"name": "r²SCAN with spin–orbit coupling, in the projected form, by second variation, summed by tetrahedra", "program": "dft", "known_error": "On 20 ferromagnetic metals in our tests, given their measured structures and orders, it had the measured easy direction for 16 and the anisotropy constant within a factor of two for 10, but another order can reverse its sign. r²SCAN has no unique form for spins that can tilt. On 60 random magnets with small cells, in the DFT code but with smearing, older PAW data and coarser k-meshes, the spin–orbit part in its multicollinear form, which we trust less, differed from the projected form's by a median of 21%, and had the other sign for 6. In the projected form, second variation came within 10% of self-consistent runs for 56 of the 58 of those that had both."}, "notes": ["The anisotropy is for 0 K, and includes the dipolar energy. We haven't tested the orbital moments against measurements.", "The remaining notes are on the crystal's structure and ground state.", "r²SCAN can give a metal moments that are too large, or that the real one lacks, and can choose the wrong order."], "caution": "Some of these results are doubtful; see the notes after them.", "values": {"anisotropy_constant_MJ_per_m3": -0.014, "anisotropy_energy_meV_per_magnetic_atom": -0.0099, "easy_plane_at_right_angles_to": "c", "direction_is_clear_of_the_k_point_error": false, "orbital_moments_μB": {"spins along c": {"Fe": 0.065, "Rh": 0.016}, "spins along a": {"Fe": 0.052, "Rh": 0.014}}}, "structure": {"cell": {"a": 4.288, "c": 6.098}, "sites": [["Sc", "1a", 0, 0, 0], ["Fe", "1d", 0.5, 0.5, 0.5], ["Rh", "4i", 0, 0.5, 0.2607], ["Al", "1b", 0, 0, 0.5], ["Al", "1c", 0.5, 0.5, 0]], "relaxed_in": "r²SCAN", "starting_structure": "a calculated one from the Open Quantum Materials Database"}, "ground_state": {"method": "r²SCAN", "program": "dft", "energy_above_hull_meV_per_atom": 0, "magnetic_order": "antiferromagnetic"}, "notes_on_the_results": {"notes": ["In the calculated order, spins are parallel out to 6.06 Å, and opposed in all of the Fe–Fe pairs at 6.10 Å and in all at 7.46 Å. The real crystal's pattern can be another.", "Spin–orbit coupling is added to the collinear state by second variation. In r²SCAN the spin moments within atomic spheres are Fe ±3.41, Rh ±0.29 μB.", "The spins come out lying in the plane at right angles to c. Along c they cost 0.0099 meV per magnetic atom more, so K = −0.0142 MJ/m³, to within about 0.0224 from the k-points and how they are summed. K is too near its error, so which direction is easier isn't settled.", "In meV per magnetic atom, the energy along a less that along c is made of +0.043 from spin–orbit coupling in second variation with smearing, +0.022 from removing the smearing and −0.074 from the dipolar fields between the atoms (without a sample's shape). Half the change in each element's spin–orbit energy is Sc +0.007, Fe +0.243, Rh −0.207, Al +0.005. That splits what two elements cause together equally between them, and would add up to the first part if second order were exact. The shares leave out what removing the smearing adds, so they are at best a rough guide to which element causes the anisotropy.", "Orbital moments are means over a site's atoms, projected on orthogonalised (Löwdin) atomic orbitals, in second variation, and positive where parallel to the atom's spin.", "The elements' parts nearly cancel, so second variation may be far off a self-consistent result.", "The dipolar part is summed over the spin density of the run without spin–orbit coupling. It leaves out each atom's field on itself, taking an atom to be all the points that lie nearest to it.", "In its projected form, r²SCAN sees the spin density only along the direction that is being tested, so a tilt of the spins away from that direction has no exchange field.", "The finest k-mesh has 1,944 points. The directions' energies are summed on it by tetrahedra, which have no smearing but converge more slowly with the k-mesh. The density, the spin and orbital moments and the elements' shares have a Gaussian smearing of 0.1 eV. The PAW data and the cutoff, of 561 eV, are the defaults of the DFT code."]}, "run_times": {"this_property": ["r²SCAN single point (16 atoms, 243 k-points, spin-polarised): 66 s on 4 vCPUs (Intel Xeon).", "NumPy and SciPy, dipolar sum over the spin density: 17 s on 4 vCPUs (Intel Xeon).", "r²SCAN single point with force-theorem magnetic anisotropy, continued from the converged state (16 atoms, 243 k-points, 1,944-point k-mesh for the non-self-consistent bands, spin-polarised): 15 min on 4 vCPUs (Intel Xeon).", "Together these used 65 vCPU-minutes."]}}